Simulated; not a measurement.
{"formula": "MgAg2Zn2", "space_group": "P4/mbm", "property": "plasma frequency and Fermi velocity", "method": {"name": "r²SCAN", "program": "The DFT code and BoltzTraP2 26.3.1", "known_error": "In our tests on 28 metals, its plasma frequencies missed the measured ones by 13% in the median and were mostly too high, most of all in the magnets Fe and FeSn, at 1.7 and 2.6 times the measured."}, "notes": ["BoltzTraP2 interpolated the bands from 315 irreducible k-points. The sums over the Fermi surface are at 300 K, without spin–orbit coupling. The plasma frequency is Drude's, unscreened. All electrons are taken to have one mean free path λ, which isn't calculated. Correlations that make electrons heavier are left out."], "structure": {"cell": {"a": 7.385, "c": 3.097}, "sites": [["Mg", "2a", 0, 0, 0], ["Ag", "4g", 0.1394, 0.6394, 0], ["Zn", "4h", 0.3409, 0.8409, 0.5]], "relaxed_in": "r²SCAN", "starting_structure": "a calculated one from the Alexandria database"}, "values": {"plasma_frequency_eV": 6.05, "rms_fermi_velocity_1e5_m_per_s": 11.2, "resistivity_times_mean_free_path_1e-16_ohm_m2": 16.1, "lowest_plasma_frequency_eV": 5.86, "highest_plasma_frequency_eV": 6.41, "resistivity_times_mean_free_path_along_best_axis_1e-16_ohm_m2": 14.3, "resistivity_times_mean_free_path_along_worst_axis_1e-16_ohm_m2": 17.3}, "ground_state": {"method": "r²SCAN", "program": "dft", "energy_above_hull_meV_per_atom": 82, "magnetic_order": "none"}, "notes_on_the_results": {"notes": ["The plasma frequency is 5.86 eV in the ab plane and 6.41 along c, with a root mean square of 6.05. On their own k-mesh, these sums have 0.19 states per eV and atom at the Fermi level.", "The resistivity times λ is 17.3 × 10⁻¹⁶ Ω m² in the ab plane and 14.3 along c, with a harmonic mean of 16.1."]}, "run_times": {"this_property": ["r²SCAN single point with band energies (10 atoms, 252 k-points, bands at 60 k-points): 38 s on 4 vCPUs (Intel Xeon).", "r²SCAN single point with band energies, 4 runs (10 atoms, 252 k-points): from 8 s (bands at 138 k-points) to 13 s (bands at 320 k-points) on 16 vCPUs (Intel Xeon), summing to 45 s.", "BoltzTraP2, band interpolation and Boltzmann transport, 3 runs (10 atoms, 8 bands): from 8 s (315 irreducible k-points) to 20 s (60 irreducible k-points) on 4 vCPUs (AMD EPYC), summing to 40 s.", "Together these used 17 vCPU-minutes."]}}